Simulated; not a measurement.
{"formula": "ScPt3", "space_group": "Pm-3m", "property": "relaxed structure and ground state", "method": {"name": "r²SCANh", "program": "dft", "in_general": "The crystal is relaxed with density functional theory in a plane-wave PAW code, using r²SCANh, a hybrid of r²SCAN with a tenth of exact exchange, with spin. DFT starts from a learned potential's guess (PET-MAD or PET-OMat) where that lies near the starting structure, and from the starting structure too where the guess goes far. A few collinear magnetic orders are tried wherever a moment survives, and the relaxation keeps the starting symmetry unless such an order lowers it. All this is at 0 K, for perfectly ordered crystals, without zero-point energy, spin–orbit coupling, a Hubbard U or long-range dispersion forces. Here r²SCAN relaxes each crystal first and searches its magnetic orders. r²SCANh then relaxes it again on a coarser k-mesh, and its energy is corrected to the usual mesh by the change that r²SCAN shows between the two. That leaves an error of about 2 meV per atom in an insulator, and up to 20 in a metal. Where both functionals give a crystal no moments and a gap of over 0.15 eV, and r²SCAN shows that the coarser mesh displaces its structure, that is corrected in the same way."}, "notes": ["r²SCANh began from r²SCAN's result, and ran on a coarser k-mesh. Its energy is corrected to the usual mesh by the change that r²SCAN shows between the two, which in a metal leaves it uncertain by 5 to 20 meV per atom."], "values": {"volume_Å3_per_atom": 15.63, "density_g_per_cm3": 16.74, "formation_energy_eV_per_atom": -1.172, "band_gap_eV": 0.0, "magnetic_order": "ferromagnetic", "net_spin_moment_μB_per_formula_unit": 0.3, "largest_atomic_spin_moment_μB": 0.12}, "structure": {"cell": {"a": 3.969}, "sites": [["Sc", "1a", 0, 0, 0], ["Pt", "3c", 0, 0.5, 0.5]], "relaxed_in": "r²SCANh", "starting_structure": "a measured one from the Crystallography Open Database", "before_relaxation": {"space_group": "Pm-3m", "cell": {"a": 3.954}, "sites": [["Sc", "1a", 0, 0, 0], ["Pt", "3c", 0, 0.5, 0.5]]}}, "measured": ["Measured at an unlisted temperature: a = 3.954 Å (Bronger, Journal of the Less-Common Metals 12, 63, 1967; COD 1523300). The relaxed volume is 1.1% larger."], "notes_on_the_results": {"notes": ["Relaxed ScPt₃: space group Pm-3m, 4 atoms in the primitive cell, 15.63 Å³ per atom, 16.74 g/cm³", "Neighbours: Sc has 12 Pt at 2.81 Å [cuboctahedron]. Pt has 4 Sc at 2.81 Å and 8 Pt at 2.81 Å [cuboctahedron]. The shortest Sc–Sc distance is 3.97 Å.", "Formation energy: −1.172 eV per atom, from hcp Sc (space group P6_3/mmc, ferromagnetic in the lowest state that our search found in r²SCANh, unlike the real metal; the moments lower it by about 75 meV per atom) and fcc Pt (space group Fm-3m, ferromagnetic in the lowest state that our search found in r²SCANh, unlike the real metal).", "Magnetism: ferromagnetic, with a net moment of 0.30 μB per formula unit (μ₀M = 0.055 T). The moments within atomic spheres, whose radii are about 0.4 of each atom's shortest bond and so grow with it, are Pt 0.12 μB. r²SCAN gives smaller moments or none. These came from a start with parallel high spins in r²SCANh, which ended 3 meV per atom below its run from r²SCAN's state, before any atom moved. Opposed spins of that size weren't tried, so they may lie lower.", "r²SCAN had relaxed the crystal to 15.74 Å³ per atom.", "Band gap (r²SCANh): none, so it is a metal."]}, "run_times": {"this_calculation": ["r²SCAN single point, 10 runs (4 atoms): from 3 s (500 k-points) to 11 s (500 k-points, spin-polarised, light settings) on 4 vCPUs, summing to 65 s.", "r²SCAN relaxation, 2 runs (4 atoms, 5 steps): 16 s (686 k-points) and 29 s (3,456 k-points) on 4 vCPUs (Intel Xeon).", "r²SCANh single point, 3 runs (4 atoms, 500 k-points): from 14 s to 52 s (spin-polarised) on 16 vCPUs (AMD EPYC), summing to 1.9 min.", "r²SCANh relaxation, 2 runs (4 atoms, 500 k-points, 4 steps): 57 s and 2.2 min (spin-polarised) on 16 vCPUs (AMD EPYC).", "Together these used 87 vCPU-minutes."]}}